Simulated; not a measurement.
{"film": "amorphous In–Ga–Zn oxide (In:Ga:Zn = 4:2:3)", "defect": "an oxygen vacancy", "method": "Plane-wave PAW DFT in VASP 6.6.1, with the potentials In_d, Ga_d_GW, Zn, O and H, at 450 eV, in a periodic amorphous cell of about 72 metal atoms, made self-consistent at the one k-point (¼, ¼, ¼). Each run begins with a rough one in PBEsol, which in a charged cell gives a BRMIX warning, as it starts from neutral atoms. Every run is a single point at a structure that r²SCAN relaxed in our DFT code, in a cell that a learned potential had quenched. A defect's structure is a minimum from a search about one site. It needn't be the lowest there, nor its charge the stable one. The cell has one defect for about 100 O, and a uniform background cancels any charge. Its O are matched to the perfect film's by the least movement, which also names any vacant site, and a distance from the defect is from the nearest of that site and its H. r²SCAN and LAK are meta-GGAs, and HSE06 is a screened hybrid. A shift is a core electron's binding energy, as XPS sees it, less its element's mean in the perfect cell. An initial-state shift has no hole, and is that of the depth of r²SCAN's 1s level, for the metals too. A shift with the hole comes from the cost in total energy of taking an electron from one atom's O 1s, In 3d, Ga 2p or Zn 2p shell and out of the cell, while the valence electrons relax, without spin, and the atoms and the other core electrons are held. That cost less the 1s level's depth is set against its mean over eight O, or two atoms of that metal, drawn at random from the perfect cell, and the difference is added to the initial-state shift. A defect's cell is aligned with the perfect one on the levels of the half of the atoms that lie furthest from the defect. The atoms described are any hydroxyl's O, the nearest metal to any H on metal and, where electrons are trapped, the nearby metal or pair of metals whose spheres gain most s electrons in r²SCAN. Beside an H, those must also match the metals that hold the electrons in our DFT code. If that leaves no O or no metal, the most changed one is added, which is that within 4 Å whose 1s level the defect moves most, up or down. In, Ga and Zn count as bonded to O within 2.65, 2.35 and 2.5 Å, and to H within 2.45, 2.2 and 2.25, and H to O within 1.3.", "film's_making": "The film is modelled by 6 cubic, periodic and stoichiometric cells of 168 atoms, with no surface and no hydrogen of their own. A learned potential cooled each from a melt, at 10 K/ps from 1,900 to 700 K, at no pressure. 2 more of this film's cells were dropped for beginning to crystallise. r²SCAN relaxed the cells to zero pressure, though a cube keeps a shear stress of about 1 GPa, and aged them: it put a vacancy (neutral, and +2) or a proton at each O, or a hydride beside each metal atom, relaxed, undid that and relaxed again, and kept any form that was over 0.04 eV lower with no O–O or metal–metal bond. A wider search can still find lower ones. A sputtered or ALD film isn't made so, and its structure may differ.", "known_errors": "An initial-state shift can have the wrong sign beside a defect: in our first 450 or so defects, r²SCAN's hole added 0.4 to 1.0 eV at a hydroxyl, and took 0.3 to 1.0 eV from a metal with trapped electrons, 0.2 ± 0.1 from a hydride's metal and 0.1 ± 0.2 from an O beside a vacancy. Beside a charged defect that was alone, with no free carriers, the shifts would be roughly 0.2 eV higher for each positive charge and lower for each negative one, which can be 100% of them, and that isn't added. The few drawn atoms leave the zero of the shifts with a hole unsure by about 0.04 eV, or 8% of a shift of 0.5 eV. In five defects' cells, a cutoff of 600 eV or four k-points moved r²SCAN's shifts by at most 0.01 eV, or 2% of their mean size. Between gases, such shifts were within about 5% of those of PySCF with all electrons, though each metal had only two or three gases. No larger cell was tried, and no second code has repeated a film.", "lab_check": "Against hydroxyls' measured O 1s shifts in eight crystalline hydroxides and oxyhydroxides, r²SCAN's were 14% (0.16 eV) off on average, mostly too small, which passes our bar of 25%. LAK's and HSE06's were 12% off. In amorphous InGaZnO₄, ZnGa₂O₄ and ZnAl₂O₄, seven separations of O 1s from a metal's line, less the same in that metal's own oxide, were 92% (0.23 eV) off in r²SCAN, which misses that bar, though the sources themselves scatter by 0.1 to 0.3 eV. The shifts of metal–metal bonds in GaSe and InSe had the right sign and were 33% too small, but are too few for a test. No shift at a vacancy or a hydride was checked.", "series": "XPS shifts: oxygen vacancies in amorphous In–Ga–Zn oxide (In:Ga:Zn = 4:2:3)", "cell": {"name": "cell 4, site 80", "atoms_with_no_defect": "In32 Ga16 Zn24 O96", "side_Å": 12.96, "film's_density_g/cm³": 6.04}, "charge": "+2", "metals_about_the_vacant_site_in_the_perfect_film": "In2GaZn", "atoms_within_4_Å_of_the_defect_or_described_below,_by_their_numbers_in_this_cell,_xyz_in_Å": "the vacant site: 0.00 0.00 0.00; O 72: 1.14 -1.45 -0.07; Zn 68: 1.73 0.18 -0.99; In 18: -1.37 -1.59 0.70; O 102: -0.88 -0.13 2.09; Ga 47: -0.74 1.61 1.48; O 94: -1.00 2.08 -0.33; O 95: 0.55 0.40 -2.55; In 27: -1.54 0.78 -2.01; O 162: -2.68 -0.11 -0.42; O 78: 2.21 1.58 0.24; Zn 60: 0.53 -2.84 -1.20; Ga 40: 2.26 1.22 2.01; O 110: -1.40 -2.83 -1.03; O 133: 0.71 2.08 2.52; In 19: 2.60 -1.96 1.29; O 106: 2.24 -0.53 2.72; O 108: -0.16 -2.82 2.31; O 155: -2.39 2.18 2.10; In 23: 0.30 -1.23 3.72; O 142: -1.85 -0.88 -3.39; O 100: 3.44 0.40 -1.96; In 16: 0.09 3.78 -1.25", "about_this_form": ["A wider search in r²SCAN has since found a lower form at this site and charge."], "atoms": [{"line": "O 1s of atom 72", "is": "the most changed O within 4 Å", "neighbours_(and_how_many_O_each_metal_has)": "Zn at 1.89 Å (4 O), Zn at 1.96 Å (4 O), In at 2.05 Å (4 O), In at 2.62 Å (6 O)", "from_the_defect_Å": 1.84, "in_the_perfect_film": "Zn at 1.89 Å (4 O), Zn at 2.02 Å (4 O), In at 2.04 Å (5 O), Zn at 2.14 Å (4 O)", "moved_from_there_Å": 1.21, "initial-state_shift_in_r²SCAN_eV": 0.73, "of_which_the_change_from_the_perfect_film_eV": 0.41, "shift_with_the_hole_eV": {"r²SCAN": 0.55, "LAK": 0.57, "HSE06": 0.58}}, {"line": "In 3d of atom 19", "is": "the most changed metal within 4 Å", "neighbours": "O at 2.05, 2.05, 2.06 and 2.16 Å; nearest metal Zn at 3.24 Å", "from_the_defect_Å": 3.5, "in_the_perfect_film": "O at 2.04, 2.04, 2.06, 2.25 and 2.40 Å; nearest metal Zn at 3.04 Å", "moved_from_there_Å": 0.3, "initial-state_shift_in_r²SCAN_eV": 0.76, "of_which_the_change_from_the_perfect_film_eV": 0.53, "shift_with_the_hole_eV": {"r²SCAN": 0.69, "LAK": 0.72, "HSE06": 0.78}}], "other_atoms_within_4_Å": {"columns": "the atom (and its neighbours), its distance from the defect in Å, its initial-state shift in r²SCAN, and the change in that from the perfect film, in eV", "rows": ["Zn 68 (4 O) 2.00 -0.08 -0.45", "In 18 (6 O) 2.21 0.08 0.34", "O 102 (In2GaZn) 2.27 0.20 0.39", "Ga 47 (4 O, was 5 O) 2.31 0.13 -0.01", "O 94 (In2GaZn) 2.33 0.53 0.27", "O 95 (In2GaZn) 2.64 0.36 0.11", "In 27 (6 O) 2.65 0.42 0.19", "O 162 (In2Ga) 2.71 0.14 0.23", "O 78 (GaZn2, was InGaZn) 2.73 -0.49 -0.22", "Zn 60 (4 O) 3.13 -0.01 -0.10", "Ga 40 (4 O) 3.26 0.04 -0.31", "O 110 (In3Zn) 3.32 -0.30 -0.14", "O 133 (InGa2) 3.34 0.39 0.10", "O 106 (In3Ga, was In2Ga) 3.56 0.50 0.13", "O 108 (In3Zn) 3.65 -0.21 -0.29", "O 155 (GaZn3) 3.86 -0.16 0.08", "In 23 (6 O) 3.93 -0.22 0.00", "O 142 (In3Zn) 3.96 -0.29 -0.14", "O 100 (In2Zn2) 3.98 -0.08 -0.23", "In 16 (5 O) 3.98 0.26 0.21"]}, "initial-state_shifts_in_r²SCAN_of_the_cell's_95_O": {"mean_change_from_the_perfect_film_of_the_13_within_4_Å_eV": 0.05, "greatest_eV": {"here": 1.03, "at_the_same_sites_in_the_perfect_film": 0.89}, "number_over_+0.8_eV": {"here": 2, "at_the_same_sites_in_the_perfect_film": 2}}, "rough_addition_to_the_shifts_beside_the_defect_if_it_were_alone,_with_no_background_or_free_carriers,_as_a_point_charge_in_the_film's_calculated_static_permittivity_eV": 0.39, "mean_seconds_for_one_hole_on_16_vCPUs,_with_the_last_two_starting_from_r²SCAN's_orbitals": {"the start in PBEsol": 210, "r²SCAN": 370, "LAK": 486, "HSE06": 2554}, "run_times": ["r²SCAN ground state, with core levels and field gradients, in VASP, 2 runs (167 to 168 atoms): 431 to 626 s each on 16 vCPUs (AMD EPYC, Intel Xeon).", "single points with a core hole in r²SCAN, then LAK, then HSE06, in VASP, 2 runs (167 atoms): 3,404 to 3,839 s each on 16 vCPUs (AMD EPYC, Intel Xeon).", "LAK ground state, with core levels and field gradients, in VASP (167 atoms): 653 s on 16 vCPUs (Intel Xeon).", "HSE06 ground state, with core levels and field gradients, in VASP (167 atoms): 3,676 s on 16 vCPUs (AMD EPYC)."]}